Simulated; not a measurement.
{"formula": "Sr4Ta2O9", "space_group": "P6_3/m", "property": "Seebeck coefficient against doping and temperature", "of": {"carriers": "holes"}, "method": {"name": "Boltzmann equation at a constant relaxation time, on HSE06's bands with spin–orbit coupling, as our own script fitted them to its levels and r²SCAN's", "program": "The DFT code and BoltzTraP2 26.3.1", "known_error": "In our only tests with gaps over 1 eV in r²SCAN, on three oxides and TiCoSb, whose gaps reach 2.2 eV, it fell short of all 14 measured coefficients, typically by a third. Our checks add no k-points between the lines that a note describes, so a value can occasionally be off by several times what they show, above all where many bands cross near an edge, as in a supercell."}, "notes": ["Each mass is that of one parabolic band with as many holes and the same conductivity or Seebeck coefficient.", "The values without an axis are for grains of all orientations side by side.", "While one sign of carrier conducts, the coefficient depends on how the relaxation time changes with energy, and not on its length. The second set of values has scattering in proportion to the density of states, which in doped crystals missed measurements by more, nearly always falling short, and sometimes had the wrong sign.", "Doping only moves the Fermi level in the static crystal's bands, which is crude at 10²¹ per cm³. Phonon drag and polarons are left out, and whether the crystal can be so doped or so heated isn't calculated.", "The remaining notes are on the crystal's structure and ground state.", "In a wide-gap oxide of Ti, V, Nb, Ta, Mo or W, the gap in r²SCAN is typically 0 to 15% below the measured edge of absorption, by our tests."], "caution": "Some of these results are doubtful; see the notes after them.", "values": {"net_doping_per_cm3": [1e+18, 1e+19, 1e+20, 1e+21], "seebeck_coefficient_microvolt_per_K": {"300 K": [751, 552, 354, 156], "600 K": [800, 602, 403, 203], "900 K": [836, 638, 440, 241]}, "seebeck_coefficient_with_scattering_by_density_of_states_microvolt_per_K": {"300 K": [711, 512, 315, 124], "600 K": [780, 581, 383, 186], "900 K": [819, 621, 422, 224]}, "seebeck_coefficient_by_axis_microvolt_per_K": {"a": {"300 K": [754, 555, 357, 158], "600 K": [799, 600, 402, 202], "900 K": [833, 634, 436, 237]}, "c": {"300 K": [null, null, null, null], "600 K": [null, null, null, null], "900 K": [null, null, null, null]}}, "conductivity_over_relaxation_time_1e18_per_ohm_m_s": {"300 K": [0.0047, 0.047, 0.47, 4.1], "600 K": [0.0027, 0.027, 0.26, 2.4], "900 K": [0.0018, 0.018, 0.18, 1.6]}, "conductivity_over_relaxation_time_by_axis_1e18_per_ohm_m_s": {"a": {"300 K": [0.006, 0.06, 0.6, 5.3], "600 K": [0.0034, 0.034, 0.34, 3.1], "900 K": [0.0023, 0.023, 0.22, 2.1]}, "c": {"300 K": [null, null, null, null], "600 K": [null, null, null, null], "900 K": [null, null, null, null]}}, "fermi_level_below_the_valence_band_top_eV": {"300 K": [-0.17, -0.11, -0.05, 0.01], "600 K": [-0.4, -0.28, -0.16, -0.04], "900 K": [-0.65, -0.47, -0.29, -0.11]}, "conductivity_mass_in_electron_masses": {"300 K": [5.9, 5.9, 6.0, 6.9], "600 K": [11, 11, 11, 12], "900 K": [16, 16, 16, 17]}, "seebeck_mass_in_electron_masses": {"300 K": [7.3, 7.3, 7.3, 6.5], "600 K": [5.4, 5.4, 5.3, 4.9], "900 K": [4.7, 4.7, 4.7, 4.5]}, "highest_power_factor_over_relaxation_time_1e10_W_per_m_K2_s": {"300 K": 10, "600 K": 9.9, "900 K": 9.6}, "doping_at_that_power_factor_per_cm3": {"300 K": 7e+20, "600 K": 1e+21, "900 K": 1e+21}, "seebeck_coefficient_at_that_power_factor_microvolt_per_K": {"300 K": 193, "600 K": 203, "900 K": 241}, "gap_of_these_bands_eV": 5.89}, "structure": {"cell": {"a": 5.885, "c": 15.69}, "sites": [["Sr", "2a", 0, 0, 0.25], ["Sr", "2b", 0, 0, 0], ["Sr", "4f", "1/3", "2/3", 0.1375], ["Ta", "4f", "1/3", "2/3", 0.6548], ["O", "6h", 0.4495, 0.04, 0.25], ["O", "12i", 0.0823, 0.3506, 0.6029]], "relaxed_in": "r²SCAN", "starting_structure": "a calculated one from the Alexandria database"}, "ground_state": {"method": "r²SCAN", "program": "dft", "energy_above_hull_meV_per_atom": 7, "magnetic_order": "none"}, "notes_on_the_results": {"notes": ["The holes are so heavy that they may hop rather than move in bands, which the calculation assumes.", "The bands are r²SCAN's, corrected by a fit to HSE06's own levels at 26 k-points. Near the edges the fit misses a point that is left out of it by about 6 meV, on average.", "The bands have a gap of 5.89 eV, against a gap of 4.85 eV in r²SCAN with spin–orbit coupling.", "The sums count the calculated bands' states within 1.2 eV of the band edges, with BoltzTraP2's limit on the Fermi function's argument (fd._FD_XMAX) set to 60. For the second set, our script finds the mean squared velocity at each energy in bins of 0.005 meV, on up to eight randomly shifted k-meshes.", "BoltzTraP2 interpolated the bands from 70 k-points that symmetry leaves distinct, and misses further points near the edges by about 3 meV. The crystal's lattice planes lie up to 15.7 Å apart, so each k-point near a band edge was put on a line of 12 across the zone, at right angles to those planes. As a check, the sums were repeated with lines of half as many, and with a Fourier series that is smoother from one line to the next, each time with other random shifts. That changes the given tables of Seebeck coefficients and conductivities by 3% or less, with a coefficient's size taken as at least 86 μV/K and at most 500. Any that it changes by over 5%, or doesn't give, is null, as is an axis's coefficient wherever its conductivity is. So is any mass or power factor that rests on one, or itself changes by over 10%, or whose best doping isn't settled.", "The highest power factor is sought among the dopings of 10¹⁷ to 10²¹ per cm³ that give the coefficient the carriers' own sign, and leave the Fermi level within 0.5 eV of the gap. At 600 and 900 K it is still rising at one of those limits.", "The remaining notes are on the crystal's structure and ground state.", "The crystal lies 7 meV per atom above another structure of this formula, one from Alexandria in space group P2_1/c."]}, "run_times": {"this_property": ["r²SCAN+SOC single point with band energies, 4 runs (30 atoms, 32 k-points): from 15 s (bands at 3 k-points) to 64 s (bands at 43 k-points) on 16 vCPUs (AMD EPYC), summing to 2.2 min.", "Gaussian-process model of a hybrid's correction to the bands, 3 runs: 1 s each on 4 vCPUs (AMD EPYC), summing to 3 s.", "HSE06+SOC single point with band energies, 4 runs (30 atoms, 18 k-points, light settings): from 1.8 min (bands at 2 k-points) to 3.0 min (bands at 6 k-points) on 32 vCPUs (AMD EPYC), summing to 11 min.", "r²SCAN+SOC single point with band energies (30 atoms, 32 k-points, bands at 52 k-points): 4.7 min on 16 vCPUs (Intel Xeon).", "BoltzTraP2, band interpolation and Boltzmann transport, 3 runs (30 atoms, 33 bands): from 20 s (40 irreducible k-points) to 24 s (70 irreducible k-points) on 4 vCPUs (AMD EPYC), summing to 68 s.", "Together these used 7.6 vCPU-hours."]}}